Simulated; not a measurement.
{"formula": "Ba3GaSb2O9", "space_group": "P-3m1", "property": "optical response and colour of a metal", "method": {"name": "r²SCAN", "program": "dft", "known_error": "In our tests on 21 metals, its reflectance near 633 nm missed the measured one by 4 percentage points in the median, but by 19 to 28 in copper, TiN and AuAl₂, and in an earlier test by 38 in VN."}, "notes": ["The spectrum is that of independent particles, without local fields or spin–orbit coupling. The free electrons' damping isn't calculated, but taken as 0.1 eV. The transitions between bands are smeared by 0.1 eV, and their lifetimes, which would smooth peaks and dips, are left out.", "A reflectance is a flat surface's at normal incidence, and the colour is that of its mirror reflection in daylight. They and ε are means over polarisations. The film is free-standing and has that mean ε, and the sunlight is AM1.5G. The sphere is far smaller than the wavelength, and a value for a range is a mean over photon energy. The dip is the lowest clear local minimum from 390 to 750 nm, and its place is only rough.", "The lowest plasmon is taken as the first energy at which ε₁ rises through zero with an ε₂ under 2, or under 5 if that zero is sharp. The strongest peak of energy loss can lie far higher."], "caution": "The crystal's structure or ground state is in some doubt; see the notes after the results.", "structure": {"cell": {"a": 5.796, "c": 7.112}, "sites": [["Ba", "1a", 0, 0, 0], ["Ba", "2d", "1/3", "2/3", 0.3374], ["Ga", "1b", 0, 0, 0.5], ["Sb", "2d", "1/3", "2/3", 0.8238], ["O", "3e", 0.5, 0, 0], ["O", "6i", 0.1657, 0.8343, 0.6659]], "relaxed_in": "r²SCAN", "starting_structure": "a calculated one from the Alexandria database"}, "values": {"unscreened_plasma_energy_of_free_electrons_eV": 2.9, "least_unscreened_plasma_energy_over_polarisations_eV": 1.85, "polarisation_of_plasmon_and_onset": "across c", "lowest_plasmon_eV": 1.55, "interband_onset_eV": 4.55, "width_of_clear_window_above_plasmon_eV": 3.01, "reflectance_percent": {"450 nm": 8, "550 nm": 4, "633 nm": 7, "650 nm": 8}, "permittivity_at_633_nm": {"ε1": 1.1, "ε2": 0.99}, "dip_in_reflectance": {"wavelength_nm": 550, "reflectance_percent": 4}, "interband_ε2": {"0.5 eV": 0.0, "0.75 eV": 0.0, "1 eV": 0.01, "1.25 eV": 5.8, "1.5 eV": 2.7, "2 eV": 0.8, "3 eV": 0.2, "5 eV": 1.4}, "colour_CIELAB": {"L*": 27, "a*": 11, "b*": -10, "C*": 15}, "sunlight_absorbed_by_an_opaque_piece_percent": 68, "daylight_through_a_10_nm_film_percent": 94, "width_of_hyperbolic_range_eV": 0.56, "absorption_of_a_small_sphere_in_water_um2_per_um3": {"400 to 700 nm": 4.7, "700 to 1350 nm": 25}, "mean_interband_ε2_from_800_to_2500_nm": 1.7}, "ground_state": {"method": "r²SCAN", "program": "dft", "energy_above_hull_meV_per_atom": 30, "magnetic_order": "none"}, "notes_on_the_results": {"notes": ["The free electrons' plasma energy is 2.90 eV (3.3 across c and 1.9 along c). The plasmon is given for light polarised across c, where the crystal conducts best. With the transitions between bands, the lowest plasmon lies at 1.55 eV, where that polarisation's ε₁ rises through zero and ε₂, with the free electrons' part, is 0.40. By axis, the lowest plasmons are: 1.55 eV across c and 0.63 eV along c.", "Up to 8 eV, the mean ε₂ of the transitions between bands has local peaks of 6.6 at 1.3 eV and 1.4 at 4.9 eV. For light polarised across c, the ε₂ of the transitions between bands first reaches 1 at 4.55 eV. It stays under 1 from the plasmon up to 4.55 eV, which is a clear window of 3.01 eV.", "At 633 nm, by axis, ε is 1.5 + 0.43i across c and 0.18 + 2.1i along c. Depending on the polarisation, it reflects 2% across c and 19% along c, a contrast of 17 points.", "Between 0.5 and 5 eV, a small sphere of it in water absorbs with its most prominent peak at 1.17 eV, where its cross-section for each volume is 123 μm² per μm³ and ε is −3.5 + 0.68i for the polarisation that absorbs most. The sphere's plasmon needs ε₁ near −3.5 and a small ε₂.", "From 0.67 eV to 1.23 eV the crystal is hyperbolic: ε₁ is negative for one polarisation and positive for another, and in both larger in size than ε₂. The loss matters least at 0.91 eV, where ε is −8.7 + 1.4i across c and 6.4 + 0.45i along c. Its lower end is set by the positive ε₁, and just beyond it ε is 0.97 + 1.2i along c. Its upper end is set by the positive ε₁, and just beyond it ε is 15 + 17i along c.", "The remaining notes are on the crystal's structure and ground state.", "By the formula's charges, its Sb has a partly filled s shell, so in the real crystal those ions may split into two valences and open a gap. In our tests BaBiO₃, SrBiO₃ and BiO₂ were metals with one Bi site, but had gaps in lower forms with two."]}, "run_times": {"this_property": ["r²SCAN single point with independent-particle optics (15 atoms, 288 k-points, 144 bands, k·p interpolation between the k-points): 74 s on 4 vCPUs (AMD EPYC)."]}}